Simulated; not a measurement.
{"series": "Capture at the (+1/0) level of interstitial Zr, in several hosts", "what_changes": "the host", "about": "These values are gathered from the members' own records, and the series may have further members that aren't given here. A pair of members is compared in the methods that have both. The methods disagree on it if two put it in opposite orders, each by more than any stated margin, and it's otherwise too close to tell if one is within that margin. Signs are counted likewise. A percentage is null where the mean size is within the margin. Agreement between methods doesn't show that they're right.", "quantities": [{"quantity": "the level above the valence band, in eV", "methods_and_checks": ["DFT, in supercells of 120 to 224 sites, with the screened hybrid HSE06, r²SCAN with 1/ε∞ of exact exchange (DD-r²SCAN), the middle-range hybrid HISS and plain r²SCAN. Each has its own band edges and its own curves, along the line between the two charges' minima. A small v is a vacancy. HSE06's levels passed their lab check, missing 55 measured ones, mostly in Si, Ge and GaN, by 0.13 eV on average (10% of the gap), while HISS's and r²SCAN's failed it. HSE06's differences within a host missed by 0.14 eV, nearly their own mean size, its only three in oxides were about 0.4 eV too shallow, and no gate oxide or silicon nitride was checked."], "members": [{"member": "Zr_i in silicon", "note": "Its own record has further notes.", "HSE06": 0.86, "DD-r²SCAN": 0.83, "HISS": 1.14, "r²SCAN": 0.56}, {"member": "Zr_i in monoclinic ZrO₂", "HSE06": 4.55, "DD-r²SCAN": 5.07, "HISS": 5.39, "r²SCAN": 3.69}], "agreement": {"margin": 0.03, "all methods": {"on_each_member's_sign": {"agree": 2, "disagree": 0}, "on_each_pair's_order": {"agree": 1, "disagree": 0}}, "DD-r²SCAN against HSE06": {"on_each_member's_sign": {"agree": 2, "disagree": 0}, "on_each_pair's_order": {"agree": 1, "disagree": 0}, "mean_difference": 0.245, "mean_absolute_difference_as_percent_of_the_mean_size": 10.2, "mean_absolute_difference_in_changes_between_members_as_percent_of_their_mean_size": 14.9}, "HISS against HSE06": {"on_each_member's_sign": {"agree": 2, "disagree": 0}, "on_each_pair's_order": {"agree": 1, "disagree": 0}, "mean_difference": 0.56, "mean_absolute_difference_as_percent_of_the_mean_size": 20.7, "mean_absolute_difference_in_changes_between_members_as_percent_of_their_mean_size": 15.2}, "r²SCAN against HSE06": {"on_each_member's_sign": {"agree": 2, "disagree": 0}, "on_each_pair's_order": {"agree": 1, "disagree": 0}, "mean_difference": -0.58, "mean_absolute_difference_as_percent_of_the_mean_size": 21.4, "mean_absolute_difference_in_changes_between_members_as_percent_of_their_mean_size": 15.2}}}, {"quantity": "the mean of the two charges' relaxation energies, in eV", "methods_and_checks": ["DFT, in supercells of 120 to 224 sites, with the screened hybrid HSE06, r²SCAN with 1/ε∞ of exact exchange (DD-r²SCAN), the middle-range hybrid HISS and plain r²SCAN. Each has its own band edges and its own curves, along the line between the two charges' minima. A small v is a vacancy. These missed their lab check: 20 in HSE06, mostly in GaN, were too large by 0.17 eV on average (53% of their mean), as an offset and not a factor, though changes within a host were good to 28%."], "members": [{"member": "Zr_i in silicon", "note": "Its own record has further notes.", "HSE06": 0.06, "DD-r²SCAN": 0.06, "HISS": 0.06, "r²SCAN": 0.05}, {"member": "Zr_i in monoclinic ZrO₂", "HSE06": 0.6, "DD-r²SCAN": 0.63, "HISS": 0.65, "r²SCAN": 0.54}], "agreement": {"margin": 0.03, "all methods": {"on_each_member's_sign": {"agree": 2, "disagree": 0}, "on_each_pair's_order": {"agree": 1, "disagree": 0}}, "DD-r²SCAN against HSE06": {"on_each_member's_sign": {"agree": 2, "disagree": 0}, "on_each_pair's_order": {"agree": 1, "disagree": 0}, "mean_difference": 0.015, "mean_absolute_difference_as_percent_of_the_mean_size": 4.5, "mean_absolute_difference_in_changes_between_members_as_percent_of_their_mean_size": 5.6}, "HISS against HSE06": {"on_each_member's_sign": {"agree": 2, "disagree": 0}, "on_each_pair's_order": {"agree": 1, "disagree": 0}, "mean_difference": 0.025, "mean_absolute_difference_as_percent_of_the_mean_size": 7.6, "mean_absolute_difference_in_changes_between_members_as_percent_of_their_mean_size": 9.3}, "r²SCAN against HSE06": {"on_each_member's_sign": {"agree": 2, "disagree": 0}, "on_each_pair's_order": {"agree": 1, "disagree": 0}, "mean_difference": -0.035, "mean_absolute_difference_as_percent_of_the_mean_size": 10.6, "mean_absolute_difference_in_changes_between_members_as_percent_of_their_mean_size": 9.3}}}, {"quantity": "the classical barrier to capturing an electron, in eV, where the level is in the gap and the curves give one under 2.5", "methods_and_checks": ["DFT, in supercells of 120 to 224 sites, with the screened hybrid HSE06, r²SCAN with 1/ε∞ of exact exchange (DD-r²SCAN), the middle-range hybrid HISS and plain r²SCAN. Each has its own band edges and its own curves, along the line between the two charges' minima. A small v is a vacancy. These missed their lab check: half of 16 in HSE06 were 0.12 to 2.3 eV where the measured activation energy is under 0.09, so a high one doesn't show that the real capture is slow."], "members": [{"member": "Zr_i in silicon", "note": "Its own record has further notes. HSE06's, DD-r²SCAN's, HISS's and r²SCAN's rest on an extended curve."}, {"member": "Zr_i in monoclinic ZrO₂", "HSE06": 0.01, "DD-r²SCAN": 0.06, "HISS": 0.01, "r²SCAN": 0.0}]}]}